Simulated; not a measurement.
{"formula": "Mg2GaSn3", "space_group": "P4/mmm", "property": "Bader charges", "method": {"name": "r²SCAN, with Bader's analysis of the density", "program": "our DFT code", "known_error": "In our tests on over 100 crystals, our DFT code's and VASP's mean charges of an element differed by 0.01 e in the median, and by about 0.3 e at most, in perchlorates, where our DFT code's match a calculation with all the electrons."}, "notes": ["Sites are numbered by element in the order of the structure's list, and are given only where an element's atoms differ by 0.05 e or more.", "A Bader charge is not an oxidation state: in a salt it's usually smaller, and in an alloy it also counts how the atoms share the space.", "Our own script averages the atoms' charges, and gives any maximum of the density on a bond between two like atoms of a non-metal or metalloid to those atoms.", "Electrons between the atoms, as in an electride, count as an atom's unless the density has a maximum there.", "The values leave out spin–orbit coupling.", "The remaining notes are on the crystal's structure and ground state.", "r²SCAN puts grey tin, the reference for Sn, about 0.1 eV per atom too far below white tin, the metal (against the real difference in Mehl et al., arXiv:2010.07168). So a metal's formation energy can be about 0.1 eV too high for each Sn atom, as our fit to measured intermetallics also finds, with a wide scatter. That changes its energy above the hull only where elemental Sn is a competing phase."], "structure": {"cell": {"a": 3.822, "c": 9.612}, "sites": [["Mg", "2g", 0, 0, 0.3252], ["Ga", "1a", 0, 0, 0], ["Sn", "1d", 0.5, 0.5, 0.5], ["Sn", "2h", 0.5, 0.5, 0.1599]], "relaxed_in": "r²SCAN", "starting_structure": "a calculated one from the Alexandria database"}, "values": {"mean_charges_e": {"Mg": 1.48, "Ga": -0.18, "Sn": -0.92}, "charges_of_unlike_sites_e": {"Sn1": -1.4, "Sn2": -0.69}, "mean_basin_volumes_Å3": {"Mg": 7.9, "Ga": 21.4, "Sn": 34.4}}, "ground_state": {"method": "r²SCAN", "program": "our DFT code", "energy_above_hull_meV_per_atom": 178, "magnetic_order": "none"}, "run_times": {"this_property": ["Our DFT code, r²SCAN single point with Bader charges (6 atoms, 648 k-points): 17 s on 4 vCPUs (Intel Xeon)."]}}